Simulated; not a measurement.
{"formula": "Cs3La2PuTe6", "space_group": "C2/m", "property": "magnetic ordering temperature, exchange couplings and magnons", "method": {"name": "r²SCAN+rVV10 fit to collinear orders' energies, with a classical Monte Carlo", "program": "The DFT code and UppASD 6.0.2", "known_error": "Our tests had too few crystals with such spins to give its error."}, "notes": ["These values belong to the calculated collinear order, which may well not be the real one, and another order would have others.", "The couplings are from the energies of collinear orders, with the relaxed crystal held. 10 runs were made, in cells of up to 24 atoms. The k-meshes have 18 to 24 points.", "The Curie–Weiss temperature is much rougher than an ordering temperature, and can have the wrong sign where couplings compete.", "With the same couplings, quantum spins S would have mean-field and Curie–Weiss temperatures (S + 1)/S times as large as these classical ones.", "The remaining notes are on the crystal's structure and ground state.", "A partly filled 5f shell has several states in r²SCAN, and a calculation can end in one that is up to 0.1 eV per atom above the lowest, with another gap and another ranking of the magnetic orders.", "With moments on an open 5f shell, the gap in r²SCAN+rVV10 was typically one to two thirds of HSE06's in our tests, both without spin–orbit coupling, which may narrow them.", "r²SCAN+rVV10 can choose the wrong magnetic order, or give one to a crystal that really has none."], "caution": "Some of these results are doubtful; see the notes after them.", "values": {"curie_temperature_K": null}, "structure": {"cell": {"a": 8.149, "b": 14.063, "c": 9.244, "beta": 107.07}, "sites": [["Cs", "2a", 0, 0, 0], ["Cs", "4g", 0, 0.3311, 0], ["La", "4h", 0, 0.1664, 0.5], ["Pu", "2d", 0, 0.5, 0.5], ["Te", "4i", 0.2384, 0, 0.6977], ["Te", "8j", 0.2291, 0.3365, 0.6963]], "relaxed_in": "r²SCAN+rVV10", "starting_structure": "a calculated one from the Alexandria database"}, "ground_state": {"method": "r²SCAN+rVV10", "program": "dft", "energy_above_hull_meV_per_atom": 0, "magnetic_order": "ferromagnetic", "kind_of_order_is_decided_in_this_method": false}, "notes_on_the_results": {"notes": ["The fit is too poor for any of the figures below to be given as a value. Such a misfit comes from couplings of more than two spins, from orbitals that are filled differently in different orders, or from longer couplings than could be fitted.", "They are fitted to E = −Σ J e·e over pairs of unit vectors, so a positive J favours parallel spins. There are 3 couplings, out to 9.2 Å, which take in those of longer bonds. Of the couplings, 2 are too small to tell from none, and taken as none. The fit misses the energies by 1.1 meV per spin, where those energies span 4.0 meV per spin. The spins are Pu 5.0 μB, by the orders' net moments. Spin–orbit coupling is left out, and the functional describes the f moments of Pu badly, so what follows may be far from the truth.", "The chief couplings in meV, each with the first atom's number of such neighbours: Pu–Pu +0.88 (2 at 9.24 Å).", "All of one atom's couplings add up to: Pu +1.77 meV.", "In the model this order is stable against every small turn, so no spiral, canting or other order lies lower.", "In a classical Monte Carlo (UppASD) it orders at 0.21 K, against 6.8 K in mean field. Its couplings of over a twentieth of the strongest join the spins only into chains. The Monte Carlo's figure then rests on what little holds the order together, and on the shape of the sample that was simulated, so it isn't given as a value. Whether and where the real crystal orders would also depend on quantum fluctuations and on the anisotropy, which is left out. The Curie–Weiss temperature is +6.8 K for these classical spins.", "Magnons, by UppASD's linear spin-wave theory without anisotropy: their band is 1.4 meV wide, and the long waves depend too much on distant couplings to be settled.", "The remaining notes are on the crystal's structure and ground state.", "The ground state's moments on plutonium are the spins alone, without the orbital moments that spin–orbit coupling brings. The real moments on plutonium, and their order, may be quite different, or they may vanish.", "The magnetic order is undecided, since the lowest states are too close to rank with confidence.", "The gap depends on the order: in r²SCAN+rVV10 and on the same k-points, another state, with opposed spins and no net moment, has a gap that is 0.09 eV wider."]}, "run_times": {"this_property": ["r²SCAN+rVV10 single point, 10 runs (24 atoms, spin-polarised): from 86 s (18 k-points) to 22 min (24 k-points) on 16 vCPUs, summing to 68 min.", "UppASD, classical Heisenberg Monte Carlo temperature scan with the model's ground state and spin waves (1 spin and 1 coupling per cell, supercells of some thousands of spins): 21 s on 16 vCPUs (AMD EPYC).", "Together these used 18 vCPU-hours."]}}